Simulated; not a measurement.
{"formula": "Ag6AsCl12", "space_group": "R-3", "property": "relaxed structure and formation energy", "method": {"name": "r²SCAN+rVV10", "program": "dft"}, "notes": ["DFT took every step of the relaxation. No distortion of lower symmetry was looked for, except any that an order of spins or orbitals brings, so the crystal may be unstable against one.", "The hull is built from a list of measured and predicted phases of these elements, in the same method. Most of those were relaxed by a learned potential and then loosely by DFT, which in a few left the potential's cell as it was.", "In our tests the cohesive energies of 22 transition metals missed by 0.4 eV per atom on average, and a compound carries its elements' errors in proportion.", "The states at the Fermi level are averaged over about 0.1 eV.", "A label such as Cl1 counts that element's sites, in the structure's order.", "The formation energy is relative to fcc Ag, grey As and Cl₂ molecules.", "Our list of phases has no other structure of this formula, so none was compared."], "caution": "Some of these results are doubtful; see the notes after them.", "structure": {"cell": {"a": 11.216, "c": 12.042}, "sites": [["Ag", "18f", 0.0218, 0.2616, 0.6508], ["As", "3a", 0, 0, 0], ["Cl", "18f", 0.0085, 0.1893, 0.3761], ["Cl", "18f", 0.0041, 0.1805, 0.8788]], "relaxed_in": "r²SCAN+rVV10", "before_relaxation": {"source": "a calculated one from the Alexandria database", "space_group": "R-3", "cell": {"a": 10.904, "c": 16.484}, "sites": [["Ag", "18f", 0.0398, 0.2647, 0.667], ["As", "3a", 0, 0, 0], ["Cl", "18f", 0.0266, 0.1994, 0.3791], ["Cl", "18f", 0.0861, 0.217, 0.912]]}}, "values": {"formation_energy_eV_per_atom": -0.65, "energy_above_hull_meV_per_atom": 45, "cohesive_energy_eV_per_atom": 2.64, "band_gap_eV": 0.0, "states_at_fermi_level_per_eV_per_atom": 0.32, "unenhanced_sommerfeld_coefficient_mJ_per_K2_per_mol_of_atoms": 0.75, "density_g_per_cm3": 4.36, "volume_Å3_per_atom": 23.01, "magnetic_order": "none", "dimensions_of_bonding": 3, "is_polar": false, "nearest_neighbours_Å": {"Ag–Cl": 2.48, "As–Cl": 2.48}, "neighbours": {"Ag": "5 Cl at 2.48 to 2.87 Å [1 more Cl at 3.39 Å]", "As": "6 Cl at 2.48 Å [AsCl₆ octahedron]", "Cl1": "3 Ag (1 at 2.48, 1 at 2.49 and 1 at 2.62 Å)", "Cl2": "1 As at 2.48 Å and 2 Ag at 2.56 and 2.87 Å"}, "shortest_distances_of_other_pairs_Å": {"Ag–Ag": 3.68}, "lowest_mixture_of_other_formulas": [{"formula": "Ag3Cl5", "space_group": "C2/m", "share_of_atoms": 0.421, "formation_energy_eV_per_atom": -0.621, "structure_is_by_analogy": true}, {"formula": "Ag3Cl4", "space_group": "P-1", "share_of_atoms": 0.368, "formation_energy_eV_per_atom": -0.66, "structure_is_by_analogy": true}, {"formula": "AsCl3", "space_group": "P2_12_12_1", "share_of_atoms": 0.21, "formation_energy_eV_per_atom": -0.905, "structure_is_from": "the Materials Project"}], "energy_above_that_mixture_meV_per_atom": 45}, "notes_on_the_results": {"notes": ["The crystal's relaxation moved far from the starting structure.", "Through its 5 Cl, Ag shares an edge with 1 Ag, and corners with 6 Ag (Ag–Cl–Ag 106 to 146°) and 2 As. Through its 6 Cl, As shares corners with 12 Ag.", "The crystal's strongest bonds, judged by their lengths, formed layers before its relaxation, and now form a three-dimensional network. A bond that joins them, Ag–Cl, has shortened from 4.13 to 2.87 Å.", "Started from a learned potential's guess instead, DFT relaxes the crystal into another form, which isn't clearly lower.", "No lower state came from starting with parallel or opposed spins.", "By the formula's charges, there are holes on its Ag or its anions, which r²SCAN+rVV10 may spread too far. So the real crystal may have moments or a gap, as most other salts with such holes do in our calculations."], "on_the_method": {"known_error": "On compounds with a large volume per atom in our tests, it missed measured formation enthalpies by 0.06 eV per atom and volumes by 1.7% on average. Its competing phases and elements may have used any of our builds. Put on one zero, their energies agreed within 0.13 meV per atom in nine of ten, but about one magnetic run in fifty ended in another state."}}, "run_times": {"relaxation_and_ground_state": ["The learned potential PET-MAD, first guess at the structure, which DFT may not use (19 atoms): 22 s on 4 vCPUs (AMD EPYC).", "r²SCAN+rVV10 single point, 34 runs: from 6 s (19 atoms, 81 k-points, light settings) to 54 s (38 atoms, 50 k-points, spin-polarised, light settings) on 16 vCPUs, summing to 12 min.", "r²SCAN+rVV10 relaxation, 6 runs (19 atoms): from 13 s (54 k-points, 2 steps) to 89 s (100 k-points, spin-polarised, 9 steps) on 16 vCPUs, summing to 4.6 min.", "r²SCAN+rVV10 single point with band energies (19 atoms, 5×5×5 k-mesh, bands at 108 k-points): 37 s on 16 vCPUs (Intel Xeon).", "Together these used 4.6 vCPU-hours."]}}